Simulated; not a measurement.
{"material": "amorphous Sb₄₈Te₃₅Se₁₇", "nominal_atomic_percent": {"Sb": 48.0, "Se": 17.0, "Te": 35.0}, "how_its_cells_were_made": "A learned potential (a NEP) cooled 6 melts of about 100 atoms (starting temperature 1200 K) at 0.7 to 2.1 K/ps, under 0.3 GPa, and another, PET-MAD, annealed them. VASP, in r²SCAN+rVV10 without spin, then relaxed each glass's atoms and volume at 0 K. The melts were cooled under a load, which was chosen to bring six trial glasses near their measured densities. So fast a quench leaves more disorder than a real glass has, and the composition may really crystallise or unmix.", "remarks": ["Some of these results are doubtful; see the notes after them."], "cell": "Number 3 of 5. One cell's values scatter about the glass's.", "atoms_in_the_cell": {"Sb": 48, "Se": 17, "Te": 35}, "structure": {"method": "A learned potential's quench, last relaxed in r²SCAN+rVV10 by our DFT code.", "cubic_cell_side_angstrom": 14.949, "positions_angstrom": {"Sb": [[0.96, 9.87, 9.95], [7.5, 10.23, 7.66], [9.91, 2.08, 12.37], [9.42, 9.21, 10.48], [11.17, 11.2, 6.01], [0.76, 14.69, 3.24], [2.49, 9.27, 5.77], [12.86, 12.92, 1.04], [3.33, 0.76, 0.03], [8.57, 4.45, 13.48], [8.5, 4.6, 3.78], [7.99, 0.89, 6.1], [7.72, 1.66, 1.18], [4.07, 13.24, 10.03], [12.04, 0.01, 6.55], [0.36, 7.89, 13.5], [10.45, 11.52, 13.24], [7.09, 10.05, 0.69], [13.36, 9.12, 0.31], [13.36, 6.58, 9.47], [7.16, 8.66, 5.26], [10.35, 4.39, 8.35], [14.85, 3.85, 0.93], [0.48, 10.27, 2.23], [1.29, 14.06, 7.49], [14.53, 2.65, 8.54], [4.81, 4.43, 1.72], [14.73, 6.75, 4.54], [3.49, 4.04, 4.33], [4.74, 9.5, 11.32], [2.77, 11.53, 1.02], [3.47, 5.87, 8.18], [6.04, 7.52, 13.0], [13.64, 2.64, 12.37], [2.5, 9.96, 13.53], [11.83, 0.72, 0.69], [8.71, 7.6, 0.62], [3.36, 2.35, 9.61], [0.19, 11.18, 4.97], [5.35, 11.92, 6.67], [4.2, 5.29, 12.55], [9.74, 14.91, 2.59], [10.72, 8.6, 2.59], [4.66, 0.1, 3.78], [7.64, 14.1, 11.57], [9.23, 6.8, 7.18], [12.95, 13.91, 10.3], [5.7, 8.33, 8.84]], "Se": [[1.52, 11.65, 11.79], [9.45, 3.64, 0.87], [13.15, 9.49, 5.23], [13.94, 8.8, 11.44], [3.47, 10.49, 8.0], [6.52, 12.67, 9.44], [2.36, 1.68, 2.4], [4.96, 8.54, 0.27], [13.39, 12.9, 7.89], [0.83, 0.27, 9.76], [2.57, 7.99, 10.73], [2.77, 13.19, 4.25], [0.86, 4.41, 4.21], [6.58, 2.59, 3.55], [2.29, 3.58, 7.5], [8.97, 0.14, 13.86], [0.48, 1.96, 14.1]], "Te": [[9.56, 13.77, 7.4], [11.51, 8.73, 8.58], [10.81, 6.6, 4.68], [7.28, 11.06, 13.02], [0.78, 7.44, 7.3], [5.08, 10.34, 4.19], [4.8, 0.09, 12.07], [10.37, 12.52, 10.44], [1.3, 13.69, 14.92], [0.24, 1.09, 5.76], [13.15, 6.68, 1.78], [12.19, 13.15, 4.29], [1.92, 7.94, 2.97], [12.9, 4.72, 7.05], [13.33, 2.06, 2.65], [10.21, 11.93, 1.27], [9.01, 10.48, 4.05], [7.85, 6.81, 10.12], [5.57, 4.13, 9.38], [6.61, 6.59, 2.61], [10.24, 1.93, 4.68], [6.03, 3.28, 13.39], [7.1, 13.65, 4.54], [4.1, 0.23, 7.79], [0.39, 4.28, 10.77], [11.23, 5.27, 10.92], [12.85, 4.75, 14.07], [8.18, 1.6, 10.21], [5.37, 14.12, 1.19], [4.35, 6.46, 5.5], [7.5, 4.58, 6.41], [11.98, 1.51, 9.38], [13.3, 11.96, 13.35], [2.83, 5.71, 0.09], [10.63, 8.59, 13.07]]}}, "density": {"method": "The volume that VASP's r²SCAN+rVV10 gave after the learned potential's quench.", "known_error": "It was about 4% under the measured density in 32 chalcogenide glasses and films.", "g_per_cm3": 5.79}, "thermal_conductivity": {"method": "Calculated by the harmonic theory of Allen and Feldman, in r²SCAN+rVV10 without spin, by our plane-wave PAW DFT code. That relaxed the cell's atoms again at its volume, to 0.003 eV/Å, and found its force constants by perturbation theory, at 300 eV and Γ. They were interpolated to 4×4×4 wavevectors. The long-ranged forces of the Born charges are left out in this cell, where the filled and empty levels at that k-point, which may be a defect's, lie within 0.5 eV, and the levels there are smeared by 0.05 eV. A mode's diffusivity sums its couplings to the others by the heat flux, and we gave that sum's delta function a Gaussian's standard deviation of 0.28 meV, which is four spacings of the lower half of the modes. The modes have Bose–Einstein statistics, and the structure is frozen at every temperature. Anharmonicity, the long free paths of sound waves, any electrons' heat and a film's interfaces are left out.", "known_error": "It usually reads low, and it failed its check on changes. For about 35 chalcogenide glasses and films at room temperature, it gave a median of about 0.75 of the measured value, and 0.6 to 1.15 for eight in ten. Most bulk selenides read about 0.7, as did Ge₂Sb₂Te₅, the best-measured film, while one laboratory's films and two Te-rich glasses mostly read high. It followed the changes among bulk Ge–Ga–Se glasses, but among like tellurides it did worse than assuming none. Other temperatures are unchecked, and many such glasses soften or crystallise below 600 K.", "at_300_k_w_per_m_k": 0.176, "along_x_y_and_z_at_300_k_w_per_m_k": [0.181, 0.154, 0.194], "by_temperature_w_per_m_k": {"100 K": 0.163, "150 K": 0.171, "200 K": 0.174, "250 K": 0.176, "300 K": 0.176, "400 K": 0.177, "500 K": 0.178, "600 K": 0.178}}, "notes_on_the_results": {"remarks": ["3 of the 6 melts showed Bragg peaks at first, and ended amorphous only when cooled again, faster.", "1 of the 6 melts ended with crystallites or stacked layers, and is left out."]}, "run_times": ["r²SCAN+rVV10 relaxation, perturbation theory and Allen–Feldman sums in our DFT code (100 atoms): 2,883 s on 16 vCPUs (AMD EPYC)."]}